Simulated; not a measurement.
{"formula": "Ca3SbAs", "space_group": "Cmce", "property": "refractive index and optical absorption", "method": {"name": "r²SCAN with spin–orbit coupling, by independent particles, with the shift that would give HSE06's gap without the coupling, and without excitons, local fields or phonons", "program": "dft"}, "notes": ["Optical spectrum by independent particles, in the DFT code with r²SCAN and spin–orbit coupling, on the structure that r²SCAN+rVV10 relaxed, without excitons, local fields or phonons. Each transition is smeared by 0.1 eV, which limits how well an onset is placed.", "The remaining notes are on the crystal's structure and ground state.", "The ground state's two gaps alone don't show whether spin–orbit coupling has inverted the bands."], "caution": "Some of these results are doubtful; see the notes after them.", "structure": {"cell": {"a": 13.381, "b": 10.853, "c": 8.15}, "sites": [["Ca", "8f", 0, 0.0722, 0.1833], ["Ca", "16g", 0.1495, 0.1713, 0.5919], ["Sb", "8e", 0.25, 0.0847, 0.25], ["As", "8f", 0, 0.1966, 0.8675]], "relaxed_in": "r²SCAN+rVV10", "starting_structure": "a calculated one from the Alexandria database"}, "values": {"refractive_index_at_589_nm": null, "onset_of_direct_absorption_at_1_per_μm_eV": null}, "ground_state": {"method": "r²SCAN+rVV10", "program": "dft", "energy_above_hull_meV_per_atom": 94, "magnetic_order": "none"}, "notes_on_the_results": {"notes": ["Since the unshifted direct gap with the coupling is so narrow, none of the figures in these notes is given as a value.", "Every transition is moved up by 0.12 eV, which without the coupling would make the least direct gap 0.26 eV, as in HSE06. The coupling narrows r²SCAN's least direct gap by 0.05 eV, to 0.10 eV, which the shift makes 0.21 eV. It narrows r²SCAN's band gap by 0.05 eV, and the same change turns the 0.26 eV in HSE06 into 0.21 eV.", "Averaged over polarisations, absorption reaches 1 per μm (10⁴ cm⁻¹) at 0.21 eV, which is at the band gap of 0.21 eV, and 10 per μm at 2.21 eV. At 589 nm (2.10 eV) it is 7.2 per μm.", "Some polarisation reaches 1 per μm at 0.21 eV, and at 0.50 eV all of them do, a spread of 0.29 eV. By axis, it is first reached at 0.21 eV along a, 0.50 eV along b and 0.43 eV along c.", "Up to 7 eV, the mean ε₂, smoothed by 0.1 eV, has peaks of 3.3 at 1.2 eV and 13 at 3.4 eV.", "With the ions held, the mean permittivity is 13.02 in the static limit, for a long-wave index of 3.61 and a birefringence of 0.871. At 589 nm the mean refractive index is 3.49 (3.36 along a, 3.64 along b and 3.45 along c), with a birefringence of 0.277. That photon's energy lies above the direct gap, so the index there is the real part of a complex one, and can change fast with the wavelength. The mean index rises by 0.5005 from 656 to 486 nm, for an Abbe number of 5.0, which doesn't count, since the crystal absorbs at or near those wavelengths.", "Sunlight (AM1.5G) offers 69.0 mA/cm² above the band gap of 0.21 eV, of which a film 500 nm thick on a mirror, with no reflection at its front, absorbs 66.2. With only the radiative loss of a perfect absorber with that gap, the film's efficiency would be 1.7%.", "Without the coupling, by the same functional and shift, absorption would reach 1 per μm at 0.33 eV, which is 0.07 eV above its band gap of 0.26 eV; the spread between polarisations would be 0.31 eV; at 589 nm the absorption would be 6.7 per μm and the index 3.45; the film's efficiency would be 3.3%.", "The shift exceeds the unshifted direct gap with the coupling, so the strength of the absorption near the edge is uncertain. With the coupling the unshifted direct gap is under 0.15 eV. In this sum one k-point at so narrow a gap stands for its whole cell of the mesh, or is missed, so the absorption near the edge and the permittivity can be out several times over.", "The remaining notes are on the crystal's structure and ground state.", "Another structure of this formula, one from Alexandria in space group Pmmn, lies 88 meV per atom below the crystal.", "In r²SCAN+rVV10, a gap as narrow as this crystal's is often half the real one, or less."], "on_the_method": {"known_error": "Our tests don't cover a spectrum that fails its checks."}}, "run_times": {"this_property": ["r²SCAN single point, 2 runs (20 atoms): 26 s (3×3×3 k-mesh) and 48 s (72 k-points) on 4 vCPUs (Intel Xeon).", "r²SCAN single point with band energies, 3 runs (20 atoms, 36 k-points): from 12 s (bands at 11 k-points) to 19 s (bands at 67 k-points) on 16 vCPUs, summing to 45 s.", "HSE06 single point with band energies, 3 runs (20 atoms, 32 k-points): from 67 s (bands at 2 k-points) to 90 s (bands at 4 k-points) on 32 vCPUs (Intel Xeon), summing to 4.0 min.", "r²SCAN+SOC single point with band energies (20 atoms, 32 k-points, with a search for the band edges over many further k-points): 1.8 min on 16 vCPUs (Intel Xeon).", "r²SCAN+SOC ground state and band symmetries (20 atoms, 4×4×4 k-mesh): 6.5 min on 16 vCPUs (Intel Xeon).", "r²SCAN+SOC single point with independent-particle optics (20 atoms, 105 k-points, 840-point k-mesh for the optics, 568 bands): 41 min on 16 vCPUs (Intel Xeon).", "r²SCAN single point with independent-particle optics (20 atoms, 105 k-points, 840-point k-mesh for the optics, 284 bands): 3.2 min on 16 vCPUs (Intel Xeon).", "r²SCAN single point with independent-particle optics (20 atoms, 72 k-points, 36-point k-mesh for the optics, 284 bands, k·p interpolation between the k-points): 4.6 min on 4 vCPUs (Intel Xeon).", "Together these used 17 vCPU-hours."]}}